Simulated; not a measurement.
{"material": "amorphous Al₆₃Zr₃₇ oxide", "family": "amorphous high-κ oxides", "design": {"base": "Al", "second": "Zr", "second_percent": 37, "third": null, "third_percent": 0, "fourth": null, "fourth_percent": 0, "nitrogen": 0}, "nominal_atomic_percent": {"Al": 23.46, "O": 62.76, "Zr": 13.78}, "method": "One cell of this glass, which learned potentials quenched from the melt and DFT then relaxed. One cell's values scatter about the glass's. Springs kept the hot anions from pairing. So fast a quench leaves more disorder than a real glass has, and the composition may really crystallise or unmix. VASP then calculated the cells in r²SCAN+rVV10 at one k-point, without spin. A cell counts as relaxed if no force is over 0.15 eV/Å. A learned potential proposes how the ions follow a strain or a field, and directions in which it slides are pinned. That can leave one cell's modulus a fifth too high. The moduli are Voigt's averages, an upper bound. Neighbours are counted within 1.32 times the cation's usual distance to its three nearest anions, and their means are over the cations. The mean bond length averages each kind of bond's median. The formation energy is from the elements' crystals and molecules, whose runs had their own cutoff and k-meshes, with no correction. The electrons' responses are plain r²SCAN's. The spectrum is of independent electrons on a finer mesh, with the empty bands raised by HSE06's shift. Tauc's line is fitted where α is 30,000 to 200,000 per cm, and no gap is given where it ends well below the cells' lowest transitions. The index is at 633 nm, from ε∞ in a finite field, with that spectrum's dispersion.", "check_against_measurements": {"summary": "Against measurements on dense films and bulk glasses of oxides and oxynitrides, this method's mean error, and its root-mean-square error in a change, were: density 1% low and 5% (45 cases); Young's modulus 18% low and 21% (29 cases); index 1% high and 3% (34 cases); dielectric constant κ 3% low and 37% (76 cases); Tauc gap 13% low and 23% (31 cases, and 1 with no value). Over amorphous materials of all sorts, they were 1% high and 2% for 50 bond lengths, and 1% high and 13% for 53 coordination numbers. No formation energy or thermal conductivity was compared.", "properties": {"density": {"bar": "met", "least_change_taken_as_resolved": "12%"}, "Young's modulus": {"bar": "missed, with an error in a change of 21% (23% among films), against a bar of 11% and 64% for predicting no change", "least_change_taken_as_resolved": "26%"}, "refractive index": {"bar": "missed, with an error in a change of 4.1% among films, against a bar of 3.5% and 19% for predicting no change", "least_change_taken_as_resolved": "7%"}, "dielectric constant κ": {"bar": "missed, with an error in a change of 37% (45% among films), against a bar of 15% and 90% for predicting no change", "least_change_taken_as_resolved": "57%"}, "Tauc gap": {"bar": "missed, with an error in a change of 23%, against a bar of 9% and 39% for predicting no change", "least_change_taken_as_resolved": "26%"}, "mean bond length": {"bar": "missed, with an error in a change of 2.7% among films, against a bar of 2% and 22% for predicting no change", "least_change_taken_as_resolved": "4%"}, "mean coordination number": {"bar": "missed, with an error in a change of 13% (15% among films), against a bar of 10% and 69% for predicting no change", "least_change_taken_as_resolved": "17%"}}}, "known_limit": "In the comparison with measurements, five of nine films with much La or Zr had a calculated κ of 1.6 to 1.8 times the measured one, though two of LaLuO₃ had a third too little. So a rise in κ that comes from adding either may not be real.", "atoms_in_the_cell": {"Al": 24, "O": 64, "Zr": 14}, "density_g_per_cm3": 4.248, "mean_coordination": 5.289, "mean_bond_length_angstrom": 1.957, "formation_energy_ev_per_atom": -3.4, "static_dielectric_constant": 15.784, "refractive_index": 1.909, "tauc_gap_ev": 5.385, "electronic_dielectric_constant": 3.554, "hse06_gap_between_levels_at_gamma_ev": 5.412, "failures": ["It gave no elastic constants. They came out unstable, which this method's noise can cause."], "structure_from_the_learned_potential": {"cubic_cell_side_angstrom": 10.51, "positions_angstrom": {"Al": [[0.708, 0.066, 7.913], [0.544, 0.254, 0.466], [10.156, 4.837, 2.964], [5.73, 9.773, 1.85], [8.701, 1.167, 6.39], [2.316, 5.134, 8.055], [7.251, 5.08, 8.199], [1.586, 9.667, 4.98], [1.841, 2.758, 2.368], [9.224, 4.307, 5.664], [8.671, 6.629, 1.065], [6.476, 0.53, 4.237], [10.166, 8.003, 5.986], [10.146, 4.255, 8.699], [5.357, 6.58, 1.49], [4.837, 0.606, 10.011], [6.738, 3.491, 5.444], [6.538, 2.348, 8.185], [4.036, 2.941, 4.587], [4.927, 3.976, 10.258], [8.586, 8.936, 3.528], [6.614, 7.573, 9.7], [3.165, 0.438, 2.56], [5.244, 5.913, 4.542]], "O": [[4.152, 1.776, 5.835], [10.385, 4.096, 6.995], [4.113, 2.298, 10.276], [8.814, 4.872, 1.778], [9.683, 2.521, 5.271], [1.103, 9.147, 0.738], [3.392, 4.77, 9.399], [8.579, 8.307, 5.224], [10.263, 5.34, 4.677], [1.491, 1.108, 1.77], [2.154, 3.352, 7.793], [5.985, 5.601, 2.983], [7.684, 4.655, 6.574], [1.156, 5.769, 2.633], [5.216, 8.136, 2.41], [4.338, 5.177, 1.025], [8.26, 0.595, 4.729], [7.184, 2.176, 6.563], [2.304, 6.105, 6.665], [10.206, 9.588, 9.009], [0.262, 3.169, 2.954], [2.382, 3.787, 4.875], [9.729, 7.154, 7.453], [7.84, 1.747, 9.188], [3.805, 9.96, 8.984], [6.09, 2.36, 4.01], [6.364, 10.465, 0.315], [3.195, 9.286, 5.779], [10.493, 6.692, 0.614], [2.672, 7.369, 1.489], [10.187, 1.388, 7.372], [6.559, 9.049, 8.645], [7.163, 9.821, 2.97], [1.468, 0.762, 9.563], [1.129, 0.938, 4.668], [8.553, 4.619, 9.298], [5.945, 3.947, 8.662], [5.378, 1.131, 8.364], [5.836, 9.902, 5.668], [10.114, 9.801, 3.168], [2.151, 0.836, 7.176], [2.001, 3.722, 0.934], [0.552, 9.44, 6.475], [5.831, 7.354, 5.366], [4.925, 7.644, 10.404], [8.46, 8.064, 10.148], [5.13, 4.307, 5.237], [6.767, 6.726, 8.134], [3.979, 10.362, 1.051], [10.492, 2.993, 9.9], [3.376, 2.222, 3.052], [2.47, 9.46, 3.348], [0.884, 7.819, 4.614], [6.543, 3.418, 0.648], [0.905, 5.377, 9.143], [8.2, 10.175, 7.29], [2.062, 7.47, 9.323], [3.653, 6.64, 4.196], [6.936, 6.452, 0.62], [9.361, 0.692, 0.448], [4.87, 0.036, 3.354], [7.981, 4.131, 4.3], [9.106, 7.552, 2.541], [8.375, 2.249, 2.257]], "Zr": [[0.787, 7.978, 2.375], [7.073, 8.457, 6.73], [8.645, 2.711, 0.257], [4.472, 8.651, 4.338], [8.157, 10.158, 9.418], [10.5, 7.59, 9.259], [3.192, 8.684, 10.411], [4.085, 0.235, 6.991], [2.228, 5.698, 0.504], [9.818, 1.336, 3.516], [1.145, 2.412, 6.185], [2.152, 2.635, 9.675], [1.874, 5.809, 4.811], [6.978, 3.826, 2.578]]}}, "structure_relaxed_by_dft": {"cubic_cell_side_angstrom": 10.485, "positions_angstrom": {"Al": [[0.687, 0.042, 7.911], [0.526, 0.249, 0.531], [10.11, 4.817, 2.945], [5.699, 9.754, 1.849], [8.692, 1.171, 6.373], [2.391, 5.108, 8.023], [7.267, 5.098, 8.185], [1.566, 9.629, 4.96], [1.843, 2.74, 2.414], [9.223, 4.287, 5.65], [8.631, 6.603, 1.019], [6.454, 0.52, 4.243], [10.12, 7.976, 5.96], [10.18, 4.294, 8.674], [5.32, 6.568, 1.488], [4.842, 0.616, 9.996], [6.728, 3.5, 5.447], [6.549, 2.359, 8.175], [4.067, 2.908, 4.561], [4.941, 3.976, 10.241], [8.552, 8.89, 3.499], [6.562, 7.567, 9.678], [3.15, 0.42, 2.568], [5.223, 5.904, 4.541]], "O": [[4.082, 1.791, 5.855], [10.411, 4.1, 6.97], [4.13, 2.3, 10.251], [8.782, 4.841, 1.744], [9.685, 2.51, 5.258], [1.049, 9.106, 0.746], [3.441, 4.798, 9.386], [8.543, 8.284, 5.192], [10.234, 5.332, 4.648], [1.481, 1.079, 1.825], [2.199, 3.341, 7.778], [5.977, 5.607, 2.989], [7.696, 4.649, 6.564], [1.158, 5.718, 2.61], [5.185, 8.118, 2.4], [4.318, 5.136, 1.07], [8.231, 0.606, 4.715], [7.18, 2.184, 6.552], [2.391, 6.056, 6.623], [10.12, 9.579, 8.99], [0.232, 3.15, 2.913], [2.371, 3.75, 4.784], [9.668, 7.123, 7.416], [7.857, 1.781, 9.18], [3.818, 9.967, 8.973], [6.035, 2.349, 4.03], [6.352, 10.46, 0.335], [3.167, 9.278, 5.768], [10.461, 6.642, 0.582], [2.639, 7.328, 1.434], [10.174, 1.388, 7.359], [6.526, 9.048, 8.636], [7.133, 9.786, 2.966], [1.45, 0.71, 9.595], [1.145, 0.917, 4.655], [8.591, 4.685, 9.279], [5.965, 3.959, 8.649], [5.399, 1.138, 8.349], [5.81, 9.889, 5.661], [10.083, 9.76, 3.157], [2.145, 0.831, 7.231], [2.026, 3.638, 0.938], [0.522, 9.417, 6.452], [5.793, 7.34, 5.375], [4.874, 7.62, 10.369], [8.404, 8.04, 10.146], [5.114, 4.304, 5.245], [6.739, 6.728, 8.104], [3.959, 10.339, 1.05], [0.023, 3.014, 9.852], [3.397, 2.188, 3.036], [2.455, 9.398, 3.329], [0.874, 7.783, 4.609], [6.542, 3.417, 0.641], [0.991, 5.41, 9.11], [8.161, 10.166, 7.268], [1.985, 7.699, 9.104], [3.636, 6.617, 4.153], [6.886, 6.408, 0.601], [9.343, 0.728, 0.492], [4.845, 0.028, 3.359], [7.972, 4.1, 4.286], [9.078, 7.505, 2.513], [8.317, 2.245, 2.27]], "Zr": [[0.774, 7.928, 2.36], [7.057, 8.434, 6.722], [8.661, 2.749, 0.28], [4.438, 8.626, 4.336], [8.118, 10.158, 9.4], [10.458, 7.581, 9.22], [3.128, 8.684, 10.357], [4.082, 0.227, 6.998], [2.222, 5.604, 0.539], [9.775, 1.326, 3.492], [1.18, 2.391, 6.17], [2.165, 2.558, 9.629], [1.875, 5.773, 4.791], [6.928, 3.811, 2.58]]}}, "run_times": ["melt and quench on the learned potential PET-MAD-S 1.6 (with VASP's single points, to correct its pressure), 6 runs (102 atoms): 6,225 to 6,914 s each on 4 vCPUs (AMD EPYC).", "r²SCAN+rVV10 relaxation in VASP, 6 runs (102 atoms): 199 to 813 s each on 16 vCPUs (AMD EPYC, Intel Xeon).", "r²SCAN response to a field in VASP, 4 runs (102 atoms): 607 to 1,801 s each on 16 vCPUs (AMD EPYC, Intel Xeon).", "r²SCAN+rVV10 force constants in VASP, 4 runs (102 atoms): 371 to 607 s each on 16 vCPUs (AMD EPYC, Intel Xeon).", "r²SCAN+rVV10 elastic constants in VASP, with no result: 715 s on 16 vCPUs (Intel Xeon).", "HSE06 levels in VASP, 4 runs (102 atoms): 161 to 256 s each on 16 vCPUs (AMD EPYC, Intel Xeon).", "r²SCAN optical spectrum in VASP, 4 runs (102 atoms): 464 to 731 s each on 16 vCPUs (AMD EPYC).", "r²SCAN+rVV10 elastic constants in VASP, 5 runs (102 atoms): 540 to 772 s each on 16 vCPUs (AMD EPYC, Intel Xeon)."]}